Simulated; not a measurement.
{"material": "amorphous SiO₂/largely crystalline HfO₂ with an oxide layer of 75% Ac and 25% Pb", "family": "dipole layers between amorphous silica and largely crystalline hafnia", "design": {"dopant": "Pb", "codopant": "Ac", "share": 75}, "added_cations_1e14_per_cm2": {"Ac": 5.44, "Pb": 1.81}, "method": "Learned potentials made this structure. NEP89 quenched the two films, and PET-MAD relaxed them, and then, with every mass set to 25 u, melted the middle of the stack at 5000 K, held it at 3200 K for 4.5 ps, cooled it to 1400 K in 9 ps and then to 100 K, and relaxed it. r²SCAN at 500 eV (PAW, Γ point, dipole correction) then relaxed it for up to 12 steps, towards 0.12 eV/Å. Atoms tagged 0 stayed where the potentials put them, and those tagged 2 moved as one body. The undoped stacks' and crystalline oxides' values were calculated beforehand in the DFT code, with the same PAW files. A threshold shift is the vacuum step of a blank, which is the same stack with a layer of HfO₂, less this stack's.", "check_against_measurements": "This method missed its check: for six elements, differences between mean shifts were 0.32 V off, where 0.25 was allowed and predicting no change gives 0.44. That supports a large change's direction, and not its size. The other quantities are unchecked. No measured shift was compared for Ac. No measured shift was compared for Pb.", "limits": "There is no silicon channel, gate metal or fixed charge, and the layer was put at the interface by hand. The potentials have no explicit long-range electrostatics. PET-MAD's energies favour large dipoles more than r²SCAN's do, so it probably exaggerates differences between layers. The slab's free faces can set its gap. The melt's height is fixed by an assumed volume for each oxide, which the added thickness mostly repeats.", "note": "This is one small glass. Its step scatters from glass to glass by 0.6 to 1.2 V, depending on the layer, so only the mean of many is a prediction. A state's shares are as the DFT code divides it among the atoms, and another division would give other shares.", "zero_of_the_shifts": "The blank only adds HfO₂ to HfO₂, which should shift nothing, yet its vacuum step lies 0.26 ± 0.05 V from that of the stack with no layer, for an unknown cause. So the zero of these shifts is unsure by about that much, and those from the blank were mostly more negative than the measured ones.", "threshold_shift_of_all_cells_V": {"mean": -0.815, "standard_error": 0.072, "cells": 127, "mean_from_the_stack_with_no_layer": -0.549}, "r2SCAN": {"vacuum_step_hafnia_less_silica_eV": 0.483, "slab_gap_eV": 3.444, "highest_filled_state_shares": {"O": 0.93, "Si": 0.0, "Hf": 0.07, "Ac": 0.0, "Pb": 0.0}, "lowest_empty_state_shares": {"O": 0.48, "Si": 0.02, "Hf": 0.03, "Ac": 0.37, "Pb": 0.1}, "threshold_shift_V": -0.937, "largest_force_left_eV_per_angstrom": 0.075, "dopants": {"Ac": {"effective_coordination_number": 5.72, "oxygen_bond_angstrom": 2.54, "share_of_its_oxygens_on_Si": 0.22, "share_of_its_oxygens_on_Hf": 0.78}, "Pb": {"effective_coordination_number": 2.93, "oxygen_bond_angstrom": 2.247, "share_of_its_oxygens_on_Si": 0.5, "share_of_its_oxygens_on_Hf": 0.5}}, "Si_O_Si_bridges": 43, "oxygens_on_one_Si": 10, "O_O_bonds": 0}, "structure_from_the_learned_potentials": {"cell_angstrom": [10.5, 10.5, 30.0], "elements": "O O Si Si Si O O O Si O O Si O O Si O Si O Si Si O O O O O Si O Si O O O O Si O Si Si O O Si O O O O Si O O O O O O Si O O Si O O O O O O Si O Si O Si Si O O O Si Si O O O O O O O Hf O O Hf O Hf O Hf Hf O Hf O Hf Hf O O Hf O O O Hf O O O O O O Hf O O Hf O O Hf O O Hf O Hf O Hf O Hf Hf Hf O Hf O Hf O O O Hf O O O O O O O O O Hf O O Hf O O O Ac O Ac O Ac O Ac Ac O O Pb O O Pb Ac O", "tags": "1110001110011001101110100001111000000010001001111010111100111110101110002211112111212211122112112221222112211121111121111221221112121211221111121111111111111111111", "positions_angstrom": [[3.456, 9.82, 9.684], [9.355, 0.94, 10.606], [0.853, 6.794, 11.006], [5.177, 0.056, 6.813], [10.236, 8.836, 7.199], [8.065, 0.122, 8.512], [9.786, 5.102, 14.7], [1.258, 0.258, 10.395], [4.611, 2.1, 10.932], [1.141, 4.42, 7.593], [4.697, 5.555, 5.633], [1.322, 2.456, 17.389], [8.307, 1.247, 13.078], [2.021, 5.082, 5.228], [1.091, 3.98, 6.026], [2.788, 10.226, 12.44], [3.899, 0.602, 13.261], [6.965, 6.523, 6.776], [9.113, 10.169, 9.636], [4.816, 4.716, 9.444], [1.283, 6.347, 9.526], [5.476, 10.496, 8.376], [7.923, 6.88, 9.104], [4.266, 1.364, 6.414], [8.49, 2.088, 6.784], [3.159, 6.142, 5.758], [2.283, 10.496, 5.443], [5.066, 9.975, 9.833], [1.059, 5.883, 12.31], [3.26, 1.938, 10.069], [5.211, 6.064, 10.224], [9.384, 10.019, 6.403], [2.674, 8.983, 5.956], [4.204, 9.258, 6.534], [2.622, 1.268, 6.426], [8.585, 3.684, 6.44], [8.774, 4.814, 7.62], [2.877, 6.382, 7.346], [2.524, 0.634, 9.487], [6.706, 0.15, 6.207], [2.934, 7.616, 5.075], [1.292, 8.655, 6.788], [1.339, 8.286, 11.44], [8.154, 0.487, 6.934], [1.854, 2.555, 5.848], [8.402, 9.08, 10.63], [3.21, 4.651, 9.244], [6.424, 4.881, 15.795], [5.287, 3.468, 10.41], [9.471, 7.399, 7.006], [3.785, 2.018, 15.673], [7.084, 4.106, 5.849], [7.225, 7.007, 11.665], [9.678, 1.197, 12.222], [5.595, 8.606, 10.484], [0.049, 10.272, 12.613], [10.009, 3.853, 5.594], [5.543, 4.683, 7.996], [0.232, 1.265, 17.157], [9.697, 6.864, 10.998], [8.282, 7.486, 10.512], [3.086, 0.99, 14.623], [1.37, 9.88, 11.748], [2.164, 1.002, 7.986], [5.567, 7.189, 11.323], [2.068, 5.464, 8.409], [2.856, 1.912, 17.007], [5.493, 0.739, 10.777], [4.172, 2.052, 12.506], [8.352, 6.4, 7.639], [6.032, 5.204, 6.523], [10.206, 9.215, 8.78], [9.384, 3.299, 23.281], [1.878, 10.16, 22.662], [2.181, 1.844, 21.16], [0.393, 8.626, 20.793], [9.813, 10.439, 19.364], [4.775, 7.122, 15.867], [3.32, 8.56, 23.11], [8.678, 5.224, 17.617], [7.636, 4.36, 21.114], [0.881, 0.084, 20.884], [9.962, 8.643, 24.925], [5.881, 3.543, 21.963], [1.909, 1.565, 24.587], [3.09, 1.523, 22.924], [9.119, 8.472, 19.787], [4.961, 5.685, 21.756], [6.395, 0.558, 17.117], [4.138, 3.342, 23.077], [8.695, 1.38, 23.076], [3.675, 1.841, 19.575], [2.343, 0.125, 19.502], [6.819, 4.716, 23.821], [6.0, 10.485, 21.97], [0.828, 3.692, 16.468], [9.775, 6.993, 23.04], [7.221, 7.706, 24.852], [5.946, 6.58, 23.9], [4.891, 0.812, 18.492], [9.889, 10.135, 22.786], [1.513, 3.515, 22.787], [1.99, 8.611, 24.741], [6.783, 2.142, 22.971], [5.35, 1.714, 15.886], [0.635, 6.886, 24.5], [1.732, 6.775, 22.802], [4.703, 1.46, 21.314], [6.131, 7.503, 20.9], [1.783, 2.954, 18.931], [1.901, 4.99, 24.81], [10.047, 9.763, 16.81], [10.245, 5.139, 21.275], [2.354, 6.598, 18.956], [0.844, 3.429, 20.796], [10.149, 1.756, 21.283], [8.728, 5.203, 23.042], [7.524, 1.04, 20.905], [3.954, 5.344, 19.569], [2.466, 5.9, 15.141], [1.342, 6.846, 20.737], [3.032, 5.136, 23.101], [0.52, 3.348, 24.481], [7.677, 6.904, 19.614], [8.391, 8.503, 23.447], [9.904, 1.383, 24.769], [4.392, 5.164, 15.844], [10.226, 6.721, 19.32], [5.172, 10.22, 13.611], [7.388, 10.296, 23.445], [8.762, 1.63, 19.589], [9.925, 5.174, 24.822], [5.487, 9.317, 20.324], [5.405, 8.351, 22.663], [7.406, 6.771, 22.443], [3.031, 8.046, 21.128], [3.95, 6.726, 24.162], [4.316, 10.484, 23.348], [1.168, 8.785, 17.328], [9.772, 3.4, 19.342], [8.839, 5.186, 19.667], [7.647, 1.946, 17.977], [3.624, 3.466, 14.969], [0.696, 10.233, 24.375], [0.098, 2.451, 12.59], [5.18, 6.85, 19.146], [4.735, 7.076, 12.653], [6.856, 7.082, 17.183], [7.862, 8.863, 21.282], [1.404, 3.975, 13.85], [2.42, 4.96, 20.968], [0.798, 6.358, 16.992], [8.07, 0.206, 15.905], [8.388, 3.506, 16.029], [3.692, 8.933, 18.586], [9.927, 8.297, 15.372], [8.693, 8.708, 17.828], [3.478, 7.969, 14.256], [3.944, 4.766, 17.657], [5.819, 9.208, 17.201], [7.418, 9.939, 13.84], [9.446, 6.989, 13.568], [4.794, 3.568, 20.008]]}, "structure_after_r2SCAN": {"cell_angstrom": [10.5, 10.5, 30.0], "elements": "O O Si Si Si O O O Si O O Si O O Si O Si O Si Si O O O O O Si O Si O O O O Si O Si Si O O Si O O O O Si O O O O O O Si O O Si O O O O O O Si O Si O Si Si O O O Si Si O O O O O O O Hf O O Hf O Hf O Hf Hf O Hf O Hf Hf O O Hf O O O Hf O O O O O O Hf O O Hf O O Hf O O Hf O Hf O Hf O Hf Hf Hf O Hf O Hf O O O Hf O O O O O O O O O Hf O O Hf O O O Ac O Ac O Ac O Ac Ac O O Pb O O Pb Ac O", "tags": "1110001110011001101110100001111000000010001001111010111100111110101110002211112111212211122112112221222112211121111121111221221112121211221111121111111111111111111", "positions_angstrom": [[3.47, 9.799, 9.645], [9.389, 0.893, 10.634], [0.877, 6.746, 11.049], [5.177, 0.056, 6.813], [10.236, 8.836, 7.199], [8.065, 0.122, 8.512], [9.876, 4.944, 14.796], [1.283, 0.188, 10.4], [4.613, 2.071, 10.95], [1.141, 4.42, 7.593], [4.697, 5.555, 5.633], [1.397, 2.319, 17.511], [8.435, 1.146, 13.144], [2.021, 5.082, 5.228], [1.091, 3.98, 6.026], [2.858, 10.168, 12.43], [3.96, 0.537, 13.274], [6.965, 6.523, 6.776], [9.107, 10.153, 9.648], [4.816, 4.702, 9.451], [1.251, 6.294, 9.535], [5.476, 10.496, 8.376], [7.983, 6.849, 9.123], [4.266, 1.364, 6.414], [8.49, 2.088, 6.784], [3.159, 6.142, 5.758], [2.283, 10.496, 5.443], [5.074, 9.955, 9.834], [1.068, 5.814, 12.333], [3.254, 1.91, 10.092], [5.209, 6.049, 10.222], [9.384, 10.019, 6.403], [2.674, 8.983, 5.956], [4.204, 9.258, 6.534], [2.622, 1.268, 6.426], [8.585, 3.684, 6.44], [8.774, 4.814, 7.62], [2.877, 6.382, 7.346], [2.527, 0.609, 9.493], [6.706, 0.15, 6.207], [2.934, 7.616, 5.075], [1.292, 8.655, 6.788], [1.478, 8.211, 11.393], [8.154, 0.487, 6.934], [1.854, 2.555, 5.848], [8.369, 9.064, 10.606], [3.212, 4.64, 9.225], [6.518, 4.693, 15.959], [5.266, 3.447, 10.407], [9.471, 7.399, 7.006], [3.837, 1.872, 15.746], [7.084, 4.106, 5.849], [7.226, 6.974, 11.656], [9.776, 1.09, 12.256], [5.605, 8.577, 10.454], [0.108, 10.128, 12.601], [10.009, 3.853, 5.594], [5.543, 4.683, 7.996], [0.265, 1.155, 17.299], [9.726, 6.903, 11.067], [8.309, 7.469, 10.542], [3.146, 0.886, 14.646], [1.449, 9.791, 11.745], [2.164, 1.002, 7.986], [5.575, 7.176, 11.324], [2.068, 5.464, 8.409], [2.89, 1.743, 17.06], [5.504, 0.723, 10.76], [4.196, 2.008, 12.523], [8.352, 6.4, 7.639], [6.032, 5.204, 6.523], [10.206, 9.215, 8.78], [9.466, 3.185, 23.442], [1.961, 10.046, 22.823], [2.263, 1.742, 21.324], [0.47, 8.506, 20.976], [9.905, 10.342, 19.575], [4.964, 6.969, 15.848], [3.403, 8.446, 23.271], [8.807, 5.12, 17.771], [7.712, 4.244, 21.26], [0.968, -0.036, 21.045], [10.045, 8.53, 25.086], [5.968, 3.436, 22.141], [1.991, 1.451, 24.748], [3.172, 1.409, 23.085], [9.198, 8.366, 19.961], [5.054, 5.573, 21.951], [6.435, 0.436, 17.285], [4.22, 3.228, 23.237], [8.778, 1.267, 23.237], [3.762, 1.708, 19.764], [2.441, -0.011, 19.686], [6.902, 4.602, 23.982], [6.084, 10.356, 22.135], [0.914, 3.564, 16.594], [9.857, 6.88, 23.2], [7.304, 7.592, 25.013], [6.028, 6.466, 24.061], [4.952, 0.701, 18.632], [9.972, 10.021, 22.946], [1.596, 3.402, 22.948], [2.072, 8.497, 24.901], [6.871, 2.043, 23.149], [5.381, 1.516, 16.0], [0.718, 6.772, 24.661], [1.815, 6.661, 22.963], [4.786, 1.336, 21.483], [6.204, 7.375, 21.056], [1.876, 2.792, 19.056], [1.984, 4.877, 24.971], [10.048, 9.656, 16.916], [10.321, 5.028, 21.437], [2.43, 6.482, 19.087], [0.932, 3.32, 20.953], [10.246, 1.654, 21.463], [8.811, 5.089, 23.202], [7.622, 0.922, 21.105], [4.023, 5.22, 19.676], [2.594, 5.809, 15.222], [1.434, 6.739, 20.884], [3.115, 5.022, 23.262], [0.603, 3.234, 24.642], [7.769, 6.796, 19.773], [8.474, 8.389, 23.608], [9.987, 1.269, 24.929], [4.514, 5.016, 15.945], [10.314, 6.617, 19.475], [5.266, 10.194, 13.573], [7.471, 10.182, 23.605], [8.849, 1.521, 19.78], [10.008, 5.06, 24.982], [5.579, 9.192, 20.477], [5.488, 8.237, 22.824], [7.49, 6.661, 22.605], [3.121, 7.923, 21.291], [4.033, 6.613, 24.323], [4.399, 10.37, 23.509], [1.162, 8.678, 17.382], [9.864, 3.286, 19.505], [8.929, 5.084, 19.819], [7.709, 1.787, 18.188], [3.724, 3.335, 15.068], [0.779, 10.119, 24.535], [0.257, 2.303, 12.58], [5.267, 6.714, 19.302], [4.748, 7.06, 12.65], [7.013, 6.962, 17.285], [7.941, 8.753, 21.45], [1.488, 3.888, 13.912], [2.502, 4.846, 21.111], [0.823, 6.207, 17.095], [8.127, 0.23, 15.999], [8.529, 3.288, 16.225], [3.776, 8.792, 18.715], [9.729, 8.122, 15.533], [8.707, 8.704, 18.034], [3.56, 7.842, 14.391], [4.03, 4.664, 17.766], [5.884, 9.085, 17.293], [7.486, 9.902, 13.985], [9.366, 6.806, 13.674], [4.849, 3.452, 20.167]]}, "run_times": ["melt and quench of 2 cells with the learned potential PET-MAD, 64 runs (163 atoms): 2,033 to 6,212 s each on 4 vCPUs (AMD EPYC, Intel Xeon).", "r²SCAN relaxation, 128 runs (163 atoms): 341 to 1,994 s each on 16 vCPUs (AMD EPYC, Intel Xeon).", "HSE06 single point, 4 runs (163 atoms): 802 to 1,280 s each on 16 vCPUs (AMD EPYC, Intel Xeon)."]}